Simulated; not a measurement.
{"formula": "Y2Pt3ZnGa4", "space_group": "P-4m2", "property": "optical response and colour of a metal", "method": {"name": "r²SCAN", "program": "dft", "known_error": "In our tests on 21 metals, its reflectance near 633 nm missed the measured one by 4 percentage points in the median, but by 19 to 28 in copper, TiN and AuAl₂, and in an earlier test by 38 in VN."}, "notes": ["The spectrum is that of independent particles, without local fields or spin–orbit coupling. The free electrons' damping isn't calculated, but taken as 0.1 eV. The transitions between bands are smeared by 0.1 eV, and their lifetimes, which would smooth peaks and dips, are left out.", "A reflectance is a flat surface's at normal incidence, and the colour is that of its mirror reflection in daylight. They and ε are means over polarisations. The film is free-standing and has that mean ε, and the sunlight is AM1.5G. The sphere is far smaller than the wavelength, and a value for a range is a mean over photon energy.", "The lowest plasmon is taken as the first energy at which ε₁ rises through zero with an ε₂ under 2, or under 5 if that zero is sharp. The strongest peak of energy loss can lie far higher. Over 8 eV ε₁ often grazes zero, so the plasmon can be many eV wide, and another zero could have counted. Its energy hasn't been tested against measurement."], "values": {"unscreened_plasma_energy_of_free_electrons_eV": 5.05, "least_unscreened_plasma_energy_over_polarisations_eV": 2.99, "polarisation_of_plasmon_and_onset": "across c", "lowest_plasmon_eV": 14.24, "interband_onset_eV": null, "reflectance_percent": {"450 nm": 40, "550 nm": 56, "633 nm": 64, "650 nm": 64}, "permittivity_at_633_nm": {"ε1": -9.0, "ε2": 13}, "interband_ε2": {"0.5 eV": 91, "0.75 eV": 46, "1 eV": 33, "1.25 eV": 24, "1.5 eV": 19, "2 eV": 12, "3 eV": 8.8, "5 eV": 7.8}, "plasmonic_quality_−ε1/ε2_at_633_nm": 0.72, "colour_CIELAB": {"L*": 80, "a*": 1, "b*": 16, "C*": 16}, "sunlight_absorbed_by_an_opaque_piece_percent": 35, "daylight_through_a_10_nm_film_percent": 38, "width_of_hyperbolic_range_eV": 0.0, "absorption_of_a_small_sphere_in_water_um2_per_um3": {"400 to 700 nm": 25, "700 to 1350 nm": 5.0}, "mean_interband_ε2_from_800_to_2500_nm": 37}, "structure": {"cell": {"a": 4.138, "c": 10.701}, "sites": [["Y", "2g", 0, 0.5, 0.2528], ["Pt", "1a", 0, 0, 0], ["Pt", "2g", 0, 0.5, 0.6361], ["Zn", "1b", 0.5, 0.5, 0], ["Ga", "1c", 0.5, 0.5, 0.5], ["Ga", "1d", 0, 0, 0.5], ["Ga", "2g", 0, 0.5, 0.8645]], "relaxed_in": "r²SCAN", "starting_structure": "a calculated one from the Alexandria database"}, "ground_state": {"method": "r²SCAN", "program": "dft", "energy_above_hull_meV_per_atom": 24, "magnetic_order": "none"}, "notes_on_the_results": {"notes": ["The free electrons' plasma energy is 5.05 eV (5.8 across c and 3.0 along c). The plasmon is given for light polarised across c, where the crystal conducts best. That polarisation's ε₁ first rises through zero at 3.25 eV, but with an ε₂ of 7.8 that is too damped to count as a plasmon. The lowest zero that is sharp, or has little loss, is the plasmon at 14.24 eV.", "Up to 8 eV, the mean ε₂ of the transitions between bands has local peaks of 10 at 4.0 eV and 6.2 at 7.3 eV. For light polarised across c, the ε₂ of the transitions between bands is already over 1 at 0.3 eV, the lowest energy that is looked at, so no onset is given. A clear window, in which it stays under 1 just above the plasmon, is looked for only where the plasmon lies under 5 eV.", "At 633 nm, by axis, ε is −7.1 + 12i across c and −13 + 13i along c. Depending on the polarisation, it reflects 60% across c and 71% along c, a contrast of 11 points.", "The absorption of a small sphere of it in water has no strong, clear peak between 0.5 and 5 eV, but rises to 65 μm² per μm³ by 5 eV. The sphere's plasmon needs ε₁ near −3.5 and a small ε₂.", "From 6.60 eV to 7.25 eV, ε₁ is negative for one polarisation and positive for another, and that is the widest of several such stretches. But to count as hyperbolic it has to be larger in size than ε₂ in both, and no such range is 0.05 eV wide. Within that stretch it comes nearest at 7.07 eV, where ε is 0.60 + 5.9i across c and −0.53 + 5.1i along c."]}, "run_times": {"this_property": ["r²SCAN single point with independent-particle optics (10 atoms, 324 k-points, 162-point k-mesh for the optics, 153 bands, k·p interpolation between the k-points): 2.1 min on 4 vCPUs (AMD EPYC)."]}}